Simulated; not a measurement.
{"formula": "Ti2Ni9Sn", "space_group": "P4/mmm", "property": "relaxed structure and formation energy", "method": {"name": "r²SCAN", "program": "dft", "known_error": "On alloys and other crystals with few anions or none in our tests, it missed measured formation enthalpies by 0.05 eV per atom and volumes by 1.5% on average. Its competing phases and elements may have used any of our builds. Put on one zero, their energies agreed within 0.13 meV per atom in nine of ten, but about one magnetic run in fifty ended in another state."}, "notes": ["A learned potential took the relaxation's first steps, and DFT finished it. No distortion of lower symmetry was looked for, except any that an order of spins or orbitals brings, so the crystal may be unstable against one.", "The values with spin–orbit coupling rest on a further run, with no atom moved. All the others leave it out.", "The hull is built from a list of measured and predicted phases of these elements, in the same method. Most of those were relaxed by a learned potential and then loosely by DFT, which in a few left the potential's cell as it was.", "In our tests the cohesive energies of 22 transition metals missed by 0.4 eV per atom on average, and a compound carries its elements' errors in proportion.", "The states at the Fermi level are averaged over about 0.1 eV.", "A label such as Ni1 counts that element's sites, in the structure's order.", "The formation energy is relative to ω-Ti (lower in r²SCAN than its usual form), ferromagnetic fcc Ni and grey Sn.", "Our list of phases has no other structure of this formula, so none was compared.", "r²SCAN puts grey tin, the reference for Sn, about 0.1 eV per atom too far below white tin, the metal (against the real difference in Mehl et al., arXiv:2010.07168). So a metal's formation energy can be about 0.1 eV too high for each Sn atom, as our fit to measured intermetallics also finds, with a wide scatter. That changes its energy above the hull only where elemental Sn is a competing phase."], "structure": {"cell": {"a": 3.614, "c": 10.812}, "sites": [["Ti", "2g", 0, 0, 0.3368], ["Ni", "1c", 0.5, 0.5, 0], ["Ni", "2e", 0, 0.5, 0.5], ["Ni", "2h", 0.5, 0.5, 0.3366], ["Ni", "4i", 0, 0.5, 0.1759], ["Sn", "1a", 0, 0, 0]], "relaxed_in": "r²SCAN", "before_relaxation": {"source": "a calculated one from the Alexandria database", "space_group": "P4/mmm", "cell": {"a": 3.653, "c": 10.939}, "sites": [["Ti", "2g", 0, 0, 0.3368], ["Ni", "1c", 0.5, 0.5, 0], ["Ni", "2e", 0, 0.5, 0.5], ["Ni", "2h", 0.5, 0.5, 0.3367], ["Ni", "4i", 0, 0.5, 0.1763], ["Sn", "1a", 0, 0, 0]]}}, "values": {"formation_energy_eV_per_atom": -0.352, "energy_above_hull_meV_per_atom": 4, "cohesive_energy_eV_per_atom": 4.89, "band_gap_eV": 0.0, "states_at_fermi_level_per_eV_per_atom": 0.16, "unenhanced_sommerfeld_coefficient_mJ_per_K2_per_mol_of_atoms": 0.38, "density_g_per_cm3": 8.74, "volume_Å3_per_atom": 11.77, "magnetic_order": "none", "formation_energy_with_spin_orbit_eV_per_atom": -0.351, "band_gap_with_spin_orbit_eV": 0.0, "states_at_fermi_level_with_spin_orbit_per_eV_per_atom": 0.16, "dimensions_of_bonding": 3, "is_polar": false, "nearest_neighbours_Å": {"Ni–Ni": 2.51, "Ti–Ni": 2.51, "Ni–Sn": 2.56}, "neighbours": {"Ti": "12 Ni (4 at 2.51, 4 at 2.53 and 4 at 2.56 Å) [cuboctahedron]", "Ni1": "4 Sn at 2.56 Å and 8 Ni at 2.62 Å [cuboctahedron]", "Ni2": "4 Ti at 2.53 Å and 8 Ni (4 at 2.53 and 4 at 2.56 Å) [cuboctahedron]", "Ni3": "8 Ni (4 at 2.51 and 4 at 2.53 Å) and 4 Ti at 2.56 Å [cuboctahedron]", "Ni4": "8 Ni (2 at 2.51, 4 at 2.56 and 2 at 2.62 Å), 2 Ti at 2.51 Å and 2 Sn at 2.62 Å [cuboctahedron]", "Sn": "12 Ni (4 at 2.56 and 8 at 2.62 Å) [cuboctahedron]"}, "shortest_distances_of_other_pairs_Å": {"Ti–Ti": 3.53, "Sn–Sn": 3.61, "Ti–Sn": 3.64}, "lowest_mixture_of_other_formulas": [{"formula": "TiNi3", "space_group": "P6_3/mmc", "share_of_atoms": 0.667, "formation_energy_eV_per_atom": -0.465, "structure_is_from": "the Materials Project"}, {"formula": "Ni3Sn2", "space_group": "Pnma", "share_of_atoms": 0.208, "formation_energy_eV_per_atom": -0.215, "structure_is_from": "the Materials Project"}, {"formula": "Ni", "share_of_atoms": 0.125}], "energy_above_that_mixture_meV_per_atom": 4}, "notes_on_the_results": {"notes": ["The relaxed crystal is itself among the listed phases, one from Alexandria.", "No lower state came from starting with parallel spins."]}, "run_times": {"relaxation_and_ground_state": ["The learned potential PET-OMat, first guess at the structure, which DFT may not use (12 atoms): 7 s on 4 vCPUs (Intel Xeon).", "r²SCAN single point, 5 runs (12 atoms): from 11 s (256 k-points, light settings) to 21 s (256 k-points, spin-polarised, light settings) on 4 vCPUs (AMD EPYC), summing to 84 s.", "r²SCAN relaxation (12 atoms, 256 k-points, 6 steps): 7 s on 16 vCPUs (AMD EPYC).", "r²SCAN single point with band energies (12 atoms, 324 k-points, bands at 170 k-points): 12 s on 16 vCPUs (AMD EPYC).", "r²SCAN single point with density of states (12 atoms, 128 k-points, 1,024-point k-mesh for the density of states): 24 s on 4 vCPUs (AMD EPYC).", "r²SCAN+SOC single point with density of states (12 atoms, 128 k-points, 1,024-point k-mesh for the density of states): 24 s on 16 vCPUs (AMD EPYC).", "Together these used 19 vCPU-minutes."]}}